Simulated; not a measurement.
{"reaction": "InH2(OiPr) → InH2 + OiPr", "what": "Loss of OiPr from dihydrido(isopropoxo)indium as a radical, in the gas", "ligands": {"OiPr": "isopropoxo"}, "about": "Each species is calculated as one uncharged molecule in vacuum, in its lowest form found, whatever its form in a real solid, liquid or vapour. Molecules are chosen to fill series, and some have never been made.", "series": ["Loss of OiPr from MH2(OiPr) as a radical, in the gas", "Loss of X from InH2X as a radical, in the gas", "Loss of OiPr from In(OiPr)Z2 as a radical, in the gas"], "method": {"program": "The DFT code, in Gaussian basis sets, with all electrons and scalar relativity (X2C).", "structures": "Shapes, conformers and spins were searched with the learned potential OrbMol-v2. The lowest few of each spin were then relaxed in PBE0-D3(BJ), which also gave the harmonic vibrations. That used x2c-TZVPPall on C and H, and the energies' basis on other atoms.", "energies": "Single points on those structures, each with a search for lower electronic states, in x2c-TZVPPall (quadruple zeta from K on) with added diffuse functions, and with no counterpoise correction. Open shells are unrestricted, and so is a singlet where that lowers it. Each species has the spin that is lowest in ωB97M-V, which is the main method. ωB97M(2) is a double hybrid.", "CCSD(T)": "On restricted Hartree–Fock orbitals, in x2c-TZVPPall, plus MP2's change on going to x2c-QZVPPall with added diffuse functions. Hf to Hg instead have cc-pwCVTZ-PP and cc-pwCVQZ-PP, with core potentials. The valence is correlated, with any shells just under it, and the rest is frozen. It isn't extrapolated to a complete basis.", "thermal_terms": "An ideal gas at 1 bar, of rigid rotors with PBE0-D3(BJ)'s unscaled harmonic vibrations. The entropy of modes under about 100 cm⁻¹ is damped by Grimme's formula. Only one conformer counts, so entropies and free energies of floppy molecules are rough. All the methods share these terms, and the spin–orbit shift.", "charges_and_bond_orders": "Intrinsic charges and spin populations come from the DFT code's own form of intrinsic atomic orbitals, and bond orders are Wiberg–Mayer indices in similar orbitals.", "spin_orbit_coupling": "Its shift is that of self-consistent two-component PBE0, in a triple-zeta basis with spin–orbit core potentials on heavy atoms. A light degenerate radical has its first-order lowering instead, and a free F, Cl or Br atom has its hydride's shift plus that lowering (an atom's from the DFT code's built-in PBE atom)."}, "check_against_measurements": "This reaction counts as unchecked, as the check had too few cases like it. On 36 measured main-group bond enthalpies (nearly all to H, halogens or alkyls, and none of them to Ga or In), ωB97M-V is off by a mean of 10 kJ/mol (3.1%), and passes the marks that were set beforehand.", "check_of_the_search": "Of 139 random reactions that were searched again, with 2.5 times the effort and other random starts, 0 of 263 species and 2 of 32 saddles came out over 4 kJ/mol lower. The largest fall in a barrier was 41 kJ/mol (13%). The reaction enthalpies moved by a mean of 0.1 kJ/mol (0.04%). That leaves out 1 whose repeat hadn't ended.", "products_less_reactants": {"enthalpy_at_298_K_kJ_per_mol": {"ωB97M-V": 332.3, "PBE0-D3(BJ)": 315.5, "r²SCAN-D4": 313.9, "ωB97M(2)": 341.8, "CCSD(T)": 343.0}, "agreement": "The 5 values agree on its sign. They span 29 kJ/mol, or 9% of ωB97M-V's.", "its_parts_kJ_per_mol": {"ωB97M-V electronic energy": 345.6, "spin–orbit shift": -0.4, "PBE0-D3(BJ) zero-point energy": -15.5, "heating to 298 K": 2.6}, "PBE0-D3(BJ)_entropy_at_298_K_J_per_mol_K": 161, "ωB97M-V_Gibbs_energy_at_1_bar_kJ_per_mol": {"298 K": 284, "500 K": 251, "700 K": 218}, "D3(BJ)_dispersion's_part_of_PBE0's_value_kJ_per_mol": 7.1}, "the_broken_bond_in_PBE0-D3(BJ)": {"ligand": "OiPr", "distances_Å": {"In–O": 1.987}, "bond_order": 0.81, "relaxed_force_constant_N_per_m": 292, "ligand's_intrinsic_charge_e": -0.49, "ligand's_Bader_charge_e": -0.65, "electronic_energy_to_part_the_unrelaxed_fragments_kJ_per_mol": 342, "their_relaxation_afterwards_kJ_per_mol": {"the rest": -8, "the ligand": -6}}, "ceilings_on_the_rate": {"method": "A rough ceiling, as no path was searched: the equilibrium constant, times the rate at which the two products would rejoin if every collision of hard spheres 5 Å across did so, and at most kT/h. A barrier to rejoining, a change of spin or the need to line up makes the real rate lower, perhaps by powers of ten. It's the forward rate alone, in the high-pressure limit, so a small molecule at a reactor's pressure can be far slower, and a surface far faster. The rates aren't checked against measurements, and an error of 10 kJ/mol changes one 8-fold at 300 °C. The methods share their entropies, whose error can be tenfold too, and isn't in the spread.", "200 °C": {"log10_of_the_rate_per_s": {"ωB97M-V": -18.4, "PBE0-D3(BJ)": -16.6, "r²SCAN-D4": -16.4, "ωB97M(2)": -19.5, "CCSD(T)": -19.6}, "spread_across_methods_in_powers_of_ten": 3.2, "in_ωB97M-V": {"set_by": "the products' parting", "ΔH_kJ_per_mol": 331, "log10_of_the_prefactor_of_exp(−ΔH/RT)_per_s": 18.1}}, "300 °C": {"log10_of_the_rate_per_s": {"ωB97M-V": -12.0, "PBE0-D3(BJ)": -10.5, "r²SCAN-D4": -10.4, "ωB97M(2)": -12.9, "CCSD(T)": -13.0}, "spread_across_methods_in_powers_of_ten": 2.7, "in_ωB97M-V": {"set_by": "the products' parting", "ΔH_kJ_per_mol": 330, "log10_of_the_prefactor_of_exp(−ΔH/RT)_per_s": 18.1}}, "400 °C": {"log10_of_the_rate_per_s": {"ωB97M-V": -7.6, "PBE0-D3(BJ)": -6.3, "r²SCAN-D4": -6.1, "ωB97M(2)": -8.3, "CCSD(T)": -8.4}, "spread_across_methods_in_powers_of_ten": 2.3, "in_ωB97M-V": {"set_by": "the products' parting", "ΔH_kJ_per_mol": 329, "log10_of_the_prefactor_of_exp(−ΔH/RT)_per_s": 18.0}}}, "species": [{"species": "InH2(OiPr)", "name": "dihydrido(isopropoxo)indium", "formula": "C3H9InO", "spin": "singlet", "starts_relaxed": {"by the learned potential": 32, "by DFT, until clearly higher": 2}, "in_PBE0-D3(BJ)": {"bonds_to_the_centre": [{"ligand": "H", "count": 1, "distances_Å": {"In–H": 1.715}, "bond_order": 0.91, "relaxed_force_constant_N_per_m": 193, "ligand's_intrinsic_charge_e": -0.18}, {"ligand": "H", "count": 1, "distances_Å": {"In–H": 1.704}, "bond_order": 0.93, "relaxed_force_constant_N_per_m": 203, "ligand's_intrinsic_charge_e": -0.17}, {"ligand": "OiPr", "count": 1, "distances_Å": {"In–O": 1.987}, "bond_order": 0.81, "relaxed_force_constant_N_per_m": 292, "ligand's_intrinsic_charge_e": -0.49}], "angles_degrees": {"H–In–H": [136], "H–In–O": [112]}, "centre's_charge_e": {"intrinsic": 0.83, "Bader": 1.32}, "dipole_moment_D": 1.56, "highest_filled_level_eV": -7.33, "orbital_gap_eV": 5.79, "zero_point_energy_kJ_per_mol": 286.9, "entropy_at_298_K_J_per_mol_K": 374, "strongest_harmonic_infrared_bands_[cm⁻¹,km/mol]": [[545, 204], [1164, 128], [1834, 108], [1875, 172], [3124, 115]], "atoms_Å": "In 0.000 0.000 0.000; H -0.891 -0.231 1.447; H -0.116 -0.545 -1.611; C 1.825 3.306 1.359; C 1.889 1.795 1.496; C 3.270 1.332 1.923; O 1.561 1.202 0.262; H 2.082 3.800 2.299; H 0.822 3.623 1.066; H 2.524 3.637 0.588; H 1.172 1.493 2.278; H 4.006 1.614 1.166; H 3.561 1.779 2.876; H 3.295 0.246 2.030"}}, {"species": "InH2", "name": "indium dihydride", "formula": "H2In", "spin": "doublet", "⟨S²⟩_in_ωB97M-V": 0.753, "starts_relaxed": {"by the learned potential": 8, "by DFT, until clearly higher": 3}, "in_PBE0-D3(BJ)": {"bonds_to_the_centre": [{"ligand": "H", "count": 2, "distances_Å": {"In–H": 1.758}, "bond_order": 0.94, "relaxed_force_constant_N_per_m": 160, "ligand's_intrinsic_charge_e": -0.17}], "angles_degrees": {"H–In–H": [121]}, "centre's_charge_e": {"intrinsic": 0.35, "Bader": 0.72}, "centre's_intrinsic_spin_population": 0.8, "dipole_moment_D": 0.42, "highest_filled_level_eV": -5.42, "orbital_gap_eV": 2.86, "zero_point_energy_kJ_per_mol": 23.4, "entropy_at_298_K_J_per_mol_K": 234, "strongest_harmonic_infrared_bands_[cm⁻¹,km/mol]": [[605, 144], [1625, 130], [1686, 473]], "atoms_Å": "In 0.000 0.000 0.000; H 0.752 0.451 -1.524; H 0.871 -0.969 1.181"}}, {"species": "OiPr", "name": "isopropoxyl radical", "formula": "C3H7O", "smiles": "CC(C)[O]", "spin": "doublet", "⟨S²⟩_in_ωB97M-V": 0.754}], "run_times": ["search over shapes, conformers and spins, with the learned potential OrbMol-v2, 3 runs (3 to 14 atoms): 9 to 67 s each on 4 vCPUs (AMD EPYC).", "PBE0-D3(BJ) relaxations and vibrations, in the DFT code, 3 runs (3 to 14 atoms): 35 to 240 s each on 4 vCPUs (AMD EPYC).", "single points in four functionals, with PBE0's charges and bond orders, in the DFT code, 3 runs (3 to 14 atoms): 19 to 159 s each on 4 vCPUs (AMD EPYC).", "PBE0 single points without and with spin–orbit coupling, in the DFT code, 3 runs (3 to 14 atoms): 8 to 33 s each on 4 vCPUs (AMD EPYC).", "CCSD(T) in a triple-zeta basis, and MP2 in a quadruple-zeta one, in the DFT code (14 atoms): 75 s on 16 vCPUs (Intel Xeon).", "CCSD(T) in a triple-zeta basis, and MP2 in a quadruple-zeta one, in the DFT code (3 atoms): 17 s on 4 vCPUs (AMD EPYC).", "CCSD(T) in a triple-zeta basis, and MP2 in a quadruple-zeta one, in the DFT code (11 atoms): 95 s on 8 vCPUs (AMD EPYC).", "PBE0-D3(BJ) single points of the two unrelaxed fragments, in the DFT code (11 atoms): 17 s on 4 vCPUs (AMD EPYC)."]}